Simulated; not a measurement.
{"formula": "NiGeIrO6", "space_group": "P-31c", "property": "electric field gradients and quadrupole couplings", "method": {"name": "r²SCAN+U (U = 2.4 eV on Ni)", "program": "our DFT code", "known_error": "These runs use our DFT code's usual PAW data, as the ground state did."}, "notes": ["The gradients are for atoms at rest. Vzz is the tensor's principal value of largest size. A coupling is the size of eQVzz/h, for the isotope's tabulated quadrupole moment Q (Stone, IAEA, INDC(NDS)-0833, 2021).", "Spin–orbit coupling is left out, which can move the gradients at and beside Ir. In our tests it moved some heavy elements' by next to nothing, and Bi's in Bi₂Se₃ by over half.", "The gradient at Ir depends on how its open d shell is filled, which spin–orbit coupling, left out here, can change. In our tests on four salts of Fe with nearly degenerate d orbitals, the splittings were mostly 1.6 to 3 times too large.", "The remaining notes are on the crystal's structure and ground state.", "The magnetic orders were compared without spin–orbit coupling, which is strong on Ir, and can change which is lowest.", "r²SCAN+U can choose the wrong magnetic order, or give one to a crystal that really has none."], "caution": "The crystal's structure or ground state is in some doubt; see the notes after the results.", "values": {"sites": {"Ni": {"Vzz_1e21_V_per_m2": -0.64, "asymmetry": 0.38, "isotope": "61Ni", "quadrupole_coupling_size_MHz": 2.51, "highest_NQR_line_MHz": 1.28}, "Ge": {"Vzz_1e21_V_per_m2": 2.05, "asymmetry": 0.43, "isotope": "73Ge", "quadrupole_coupling_size_MHz": 9.73, "highest_NQR_line_MHz": 1.6}, "Ir": {"Vzz_1e21_V_per_m2": 7.59, "asymmetry": 0.08, "Vzz_axis": "at 55° to its shortest bond (to O)", "isotope": "191Ir", "quadrupole_coupling_size_MHz": 150, "highest_NQR_line_MHz": 74.9}, "O": {"Vzz_1e21_V_per_m2": -7.09, "asymmetry": 0.53, "isotope": "17O", "quadrupole_coupling_size_MHz": 4.39, "highest_NQR_line_MHz": 1.25}}}, "structure": {"cell": {"a": 4.97, "c": 8.664}, "sites": [["Ni", "2b", 0, 0, 0], ["Ge", "2c", "1/3", "2/3", 0.25], ["Ir", "2d", "2/3", "1/3", 0.25], ["O", "12i", 0.0059, 0.3547, 0.1323]], "relaxed_in": "r²SCAN+U (U = 2.4 eV on Ni)", "starting_structure": "a calculated one from the Alexandria database"}, "ground_state": {"method": "r²SCAN+U", "program": "our DFT code", "energy_above_hull_meV_per_atom": 89, "magnetic_order": "antiferromagnetic"}, "notes_on_the_results": {"notes": ["By Löwdin's projections in our DFT code, Ir's d orbitals hold 6.60 electrons, and dxy + dx²−y² − (dxz + dyz)/2 − dz² is −0.06, with z along the axis of Vzz. These counts move charge from anions to cations, so they compare only between sites with like neighbours, and to about 0.03 electron. A positive imbalance makes Vzz more positive, but uneven p orbitals, which aren't counted, often outweigh it.", "The gradient at Ir is less sure than the known error says.", "The gradient at Ni is less sure than the known error says. In our repeats of gradients over 0.3 × 10²¹ V/m² that passed our other checks, our DFT code's and VASP's sizes differed by over a quarter at 17 of 48 sites of Ni, against 4% of the sites of most other elements.", "The gradients are those of the magnetic state, whose order, uneven filling of the orbitals or slight distortion can give a site a gradient or an asymmetry that the structure's symmetry forbids. Where it makes a site's atoms differ, the largest is given. Vzz runs from −7.09 to −6.54 at O. An NQR line leaves out the hyperfine field of that order, which would split it.", "The remaining notes are on the crystal's structure and ground state.", "The electrons with a U may settle in several states, and this is the lowest that a search found in this cell.", "The ground state's band edges weren't searched for again with spin–orbit coupling, so its gap with that may be too wide.", "The crystal has moments on Ir, which has no U, and in our tests on such compounds the gap in r²SCAN+U was typically a third of HSE06's."]}, "run_times": {"this_property": ["Our DFT code, r²SCAN+U single point with electric field gradients (36 atoms, 108 k-points, spin-polarised): 48 s on 16 vCPUs (Intel Xeon).", "Our DFT code, r²SCAN+U single point (36 atoms, 108 k-points, spin-polarised): 62 s on 16 vCPUs (AMD EPYC).", "Together these used 29 vCPU-minutes."]}}